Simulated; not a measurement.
{"formula": "Bi2S6O21", "space_group": "P-1", "property": "point defect", "of": {"defect": "F on O's site", "site": ["O", "2i", 0.2609, 0.7162, 0.442]}, "method": {"name": "DD-RSH-CAM supercell at one k-point, with the atoms relaxed from where r²SCAN left them after a search in PBEsol, and corrected for its size, with r²SCAN's changes of energy in a larger supercell of 232 atoms", "program": "VASP 6.6.1, with our DFT code for the band gap and the permittivities, and pydefect 0.10.1 for the correction", "known_error": "Seventeen donors' levels were 0.19 eV from measured ones on average, but the six deeper than 0.1 eV were 0.4 off and the worst 1.7; those tests had no larger supercell and no relaxation in the hybrid."}, "notes": ["Only the nearest neighbours are listed, so longer bonds may be left out. An element's sites are numbered in the order in which the structure lists them.", "In our tests on nine oxides of Zn, Cd or main-group metals, DD-RSH-CAM's gap was always wider than the measured one, by 0.7 eV on average. So this gap may be too wide, and levels may lie nearer one edge or both than is given.", "The remaining notes are on the crystal's structure and ground state.", "With spin–orbit coupling a gap in r²SCAN is usually too narrow, so it needn't be nearer the real one than the gap without."], "caution": "Some of these results are doubtful; see the notes after them.", "structure": {"cell": {"a": 6.623, "b": 10.239, "c": 11.66, "alpha": 90.78, "beta": 96.42, "gamma": 94.46}, "sites": [["Bi", "2i", 0.0821, 0.0927, 0.2639], ["Bi", "2i", 0.3326, 0.4138, 0.7196], ["S", "2i", 0.0812, 0.8112, 0.4512], ["S", "2i", 0.1413, 0.445, 0.2375], ["S", "2i", 0.172, 0.1672, 0.9297], ["S", "2i", 0.2023, 0.6686, 0.9063], ["S", "2i", 0.4268, 0.0694, 0.7733], ["S", "2i", 0.4586, 0.7022, 0.5398], ["O", "2i", 0.0028, 0.9106, 0.1304], ["O", "2i", 0.0054, 0.5087, 0.6904], ["O", "2i", 0.0236, 0.422, 0.1108], ["O", "2i", 0.0314, 0.8035, 0.569], ["O", "2i", 0.0747, 0.2476, 0.6344], ["O", "2i", 0.16, 0.9409, 0.42], ["O", "2i", 0.1761, 0.7761, 0.8259], ["O", "2i", 0.1834, 0.1666, 0.0529], ["O", "2i", 0.206, 0.2969, 0.8826], ["O", "2i", 0.2148, 0.3203, 0.2734], ["O", "2i", 0.2256, 0.703, 0.0254], ["O", "2i", 0.2433, 0.0081, 0.707], ["O", "2i", 0.2609, 0.7162, 0.442], ["O", "2i", 0.306, 0.5423, 0.2217], ["O", "2i", 0.3455, 0.5789, 0.8708], ["O", "2i", 0.3702, 0.0881, 0.9049], ["O", "2i", 0.3736, 0.6258, 0.6294], ["O", "2i", 0.4087, 0.0141, 0.2096], ["O", "2i", 0.4178, 0.3733, 0.5282], ["O", "2i", 0.4577, 0.1683, 0.426], ["O", "2i", 0.4846, 0.1992, 0.7338]], "relaxed_in": "r²SCAN", "starting_structure": "a calculated one from the Materials Project"}, "values": {"host_band_gap_eV": 8.4, "stable_charges": [1, -1], "transition_levels": [{"charges": "+1/-1", "above_valence_band_eV": 4.77, "below_conduction_band_eV": 3.64}]}, "ground_state": {"method": "r²SCAN", "program": "our DFT code", "energy_above_hull_meV_per_atom": 0, "magnetic_order": "none"}, "notes_on_the_results": {"notes": ["Charges from +1 to −1 were calculated, in a supercell of 116 atoms whose images lie 11.8 Å apart. There, at one mean-value k-point, away from Γ, VASP relaxed 33 defect structures with PBEsol, and then, with r²SCAN, the best at each charge that the defect held. A relaxation stops, often at its first step in the second functional, once it is predicted to gain under 4 meV more in the first or 8 meV in the second, and that gain is counted. One that runs out of steps may have up to 50 meV left. The size correction (after Kumagai and Oba) uses a static permittivity of 9.9 to 17.2 by axis. Each of three sites of O had its own search through the charges. The numbers here are for the site O13, on which the defect costs least in r²SCAN, to within 0.05 eV, at a charge of 0. Of the 21 sites that O has, only three were calculated.", "VASP then relaxed the perfect cell and four of the defect's structures in DD-RSH-CAM, on the same lattice. The perfect cell's atoms moved by up to 0.17 Å, which gained 4.97 eV, and the defect's structures were given the same moves beforehand. The valence-band top is the perfect cell's highest level, moved by r²SCAN's step from its k-point to the true top. The gap of 8.40 eV is DD-RSH-CAM's by our DFT code on r²SCAN's structure, plus the 0.22 eV by which relaxing widened it at the cell's k-point. These values leave out spin–orbit coupling, which narrows the ground state's gap by 1.14 eV. DD-RSH-CAM's share of exact exchange falls from 100% at short range to 34% at long range, which is the inverse of the crystal's electronic permittivity, and is half way between at 0.4 Å.", "With r²SCAN, VASP also relaxed the states that are stable or nearly so in a larger supercell, of 232 atoms whose images lie 15.4 Å apart, and corrected them likewise. That changed their energies by −0.01 eV at +1, −0.02 eV at 0 and +0.04 eV at −1. DD-RSH-CAM wasn't run in that cell, and its energies at those charges are given the same changes.", "As the Fermi level rises through the gap, the defect's charge goes from +1 to −1. (+1/−1) lies 4.77 eV above the valence-band top and 3.64 eV below the conduction-band bottom. It takes more than one electron at once (negative U), and there the charge 0 lies 0.40 eV higher.", "Counting from the valence-band top, the study from r²SCAN's energies, in HSE06's gap of 6.0 eV, has (+1/0) unsettled at 2.65 eV; (0/−1) at 3.33 eV. That puts (0/−1) 2.62 eV below HSE06's conduction-band bottom. That study's energy at a charge of 0 isn't plain r²SCAN's, whose self-interaction tends to spread a carrier. The trapped hole's energy is taken from its orbital, as calculated in the same structure without that carrier.", "At a charge of +1, it has 1 S at 1.50 Å, where O had 2 S at 1.55 to 1.59 Å (of which 1 S is now 2.92 Å away), and one S atom has moved 1.3 Å away from the defect's site. At a charge of −1, it has 1 S at 1.49 Å, where O had 2 S at 1.55 to 1.59 Å (of which 1 S is now 3.04 Å away), and lies 0.5 Å off the site, and one S atom has moved 1.1 Å away from the defect's site.", "The defect's own relaxation in DD-RSH-CAM gained 0.40 eV at +1, 0.15 eV at 0 and 0.11 eV at −1. With self-interaction taken out, the study in r²SCAN traps a hole 3.33 eV from the valence-band top, at a charge of 0. Methods can differ by half an eV or more on such a carrier, even on one structure.", "The following capture's numbers are only for information, and aren't settled, since one of its two states isn't counted as stable. At a charge of 0 the defect can capture an electron from the conduction-band bottom, which frees 4.04 eV. The atoms then move, by 5.7 amu^½ Å in mass-weighted distance, and give 2.67 eV to phonons, so the emission peaks at 1.37 eV. Of that relaxation, 0.50 eV is the correction for the cell's size, mostly for the ions' polarisation beyond it. The motion and its forces are only those within the cell. By the forces that set off that motion, the phonons' mean energy is 94 meV, and so the Huang–Rhys factor is 28. That makes the band 1.18 eV wide at half its height in the cold, and 1.21 eV at 300 K. The two states' parabolas cross 0.18 eV up, which is the classical barrier to capture without light. Any error in DD-RSH-CAM's gap passes into these energies. This capture is at the level (0/−1), 4.37 eV above the valence-band top and 4.04 eV below the conduction-band bottom. That isn't among the levels above, since the state at a charge of 0 misses being stable by 0.40 eV where it comes nearest. In that state, with one unpaired electron and 97% of the atoms' spin on one S and three O, it has 1 S at 1.50 Å, where O had 2 S at 1.55 to 1.59 Å (of which 1 S is now 2.78 Å away), and lies 0.5 Å off the site, and one S atom has moved 0.9 Å away from the defect's site.", "The levels on the other sites are only for information, and are from r²SCAN's energies in the first supercell, counted from HSE06's valence-band top. On O11 it costs 0.09 eV less in mid-gap, and has (+1/−1) at 2.82 eV. On O21 it costs 0.45 eV more in mid-gap, and has (+1/−1) at 3.09 eV.", "The remaining notes are on the crystal's structure and ground state.", "The ground state's band edges weren't searched for again with spin–orbit coupling, so its gap with that may be too wide.", "Without spin–orbit coupling, a wide gap in r²SCAN of an oxide of Bi is typically within about 10% of the measured edge of absorption."]}, "run_times": {"this_property": ["Our DFT code, r²SCAN DFPT permittivity and Born charges with their ground state (58 atoms, 16 k-points, further k-points of its own for the field's response): 54 s on 16 vCPUs (AMD EPYC).", "Our DFT code, RPA@r²SCAN dielectric matrix at one q-point with its ground state (58 atoms, 2 k-points, 3,267 empty bands, 100 eV screening cutoff): 5.4 min on 16 vCPUs (AMD EPYC).", "Our DFT code, DD-RSH-CAM single point (58 atoms, 8 k-points): 5.7 min on 32 vCPUs (AMD EPYC).", "Our DFT code, DD-RSH-CAM's screened stand-in single point with band energies (58 atoms, 8 k-points, bands at 4 k-points): 8.1 min on 32 vCPUs (AMD EPYC).", "Our DFT code, r²SCAN single point, 2 runs (58 atoms): 15 s (16 k-points) and 37 s (60 k-points) on 16 vCPUs (AMD EPYC).", "Our DFT code, HSE06 single point with band energies (58 atoms, 8 k-points, bands at 4 k-points): 5.1 min on 32 vCPUs (AMD EPYC).", "Our DFT code, r²SCAN single point with band energies (58 atoms, 30 k-points, bands at 4 k-points): 27 s on 16 vCPUs (AMD EPYC).", "Our DFT code, r²SCAN DFPT Γ-point phonons, permittivity and Born charges with their ground state (58 atoms, 16 k-points, further k-points of its own for the field's response): 5.3 min on 16 vCPUs (AMD EPYC).", "pydefect, finite-size charge corrections, 53 runs: 2 to 5 s each on 4 vCPUs, summing to 2.8 min.", "Its runs, timed or not, include those on the perfect crystal, and the semilocal search for the defect's structures."]}}